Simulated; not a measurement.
{"formula": "RhIr2Cu", "space_group": "P4mm", "property": "plasma frequency and Fermi velocity", "method": {"name": "r²SCAN", "program": "The DFT code and BoltzTraP2 26.3.1", "known_error": "In our tests on 28 metals, its plasma frequencies missed the measured ones by 13% in the median and were mostly too high, most of all in the magnets Fe and FeSn, at 1.7 and 2.6 times the measured."}, "notes": ["BoltzTraP2 interpolated the bands from 845 irreducible k-points. The sums over the Fermi surface are at 300 K, without spin–orbit coupling. The plasma frequency is Drude's, unscreened. All electrons are taken to have one mean free path λ, which isn't calculated. Correlations that make electrons heavier are left out."], "structure": {"cell": {"a": 2.715, "c": 7.318}, "sites": [["Rh", "1a", 0, 0, 0], ["Ir", "1a", 0, 0, 0.4914], ["Ir", "1b", 0.5, 0.5, 0.7446], ["Cu", "1b", 0.5, 0.5, 0.2448]], "relaxed_in": "r²SCAN", "starting_structure": "a calculated one from the Alexandria database"}, "values": {"plasma_frequency_eV": 6.39, "rms_fermi_velocity_1e5_m_per_s": 5.55, "resistivity_times_mean_free_path_1e-16_ohm_m2": 7.12, "lowest_plasma_frequency_eV": 5.65, "highest_plasma_frequency_eV": 6.73, "resistivity_times_mean_free_path_along_best_axis_1e-16_ohm_m2": 6.41, "resistivity_times_mean_free_path_along_worst_axis_1e-16_ohm_m2": 9.13}, "ground_state": {"method": "r²SCAN", "program": "dft", "energy_above_hull_meV_per_atom": 52, "magnetic_order": "none"}, "notes_on_the_results": {"notes": ["The plasma frequency is 6.73 eV in the ab plane and 5.65 along c, with a root mean square of 6.39. On their own k-mesh, these sums have 0.68 states per eV and atom at the Fermi level.", "The resistivity times λ is 6.41 × 10⁻¹⁶ Ω m² in the ab plane and 9.13 along c, with a harmonic mean of 7.12."]}, "run_times": {"this_property": ["r²SCAN single point with band energies, 5 runs (4 atoms, 784 k-points): from 8 s (bands at 140 k-points) to 32 s (bands at 845 k-points) on 4 vCPUs (Intel Xeon), summing to 98 s.", "BoltzTraP2, band interpolation and Boltzmann transport, 3 runs (4 atoms, 9 bands): from 7 s (140 irreducible k-points) to 12 s (845 irreducible k-points) on 4 vCPUs (AMD EPYC), summing to 30 s.", "Together these used 8.5 vCPU-minutes."]}}